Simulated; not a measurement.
{"formula": "InGa2I3", "space_group": "I4/mmm", "property": "refractive index and optical absorption", "method": {"name": "r²SCAN+rVV10 by independent particles, moved to HSE06's gap, without excitons, local fields, phonons or spin–orbit coupling", "program": "dft", "known_error": "In our tests on 54 crystals with direct gaps over 1.2 eV, it missed the refractive index measured below the gap by 3% on average, while Abbe numbers were about a quarter too high, and absorption near the edge was often only half the measured."}, "notes": ["If p, d or f levels of I form a band edge, spin–orbit coupling mixes them, which can brighten a weak or forbidden transition, though not one that parity forbids, and can shrink the spread between polarisations.", "The onsets share the error of HSE06's gap. In our tests on 31 oxides and halides of Zn, Cd, Ga, In, Ge, Sn or Sb, HSE06's gap was nearly always narrower than the measured one, by 0.55 eV on average.", "Coordinates of k are in the reciprocal axes of the conventional cell.", "The remaining notes are on the crystal's structure and ground state.", "The gap of a halide in r²SCAN+rVV10 is typically 25 to 35% too narrow, by our tests."], "caution": "Some of these results are doubtful; see the notes after them.", "structure": {"cell": {"a": 4.7, "c": 19.891}, "sites": [["In", "2a", 0, 0, 0], ["Ga", "4e", 0, 0, 0.3316], ["I", "2b", 0, 0, 0.5], ["I", "4e", 0, 0, 0.1724]], "relaxed_in": "r²SCAN+rVV10", "starting_structure": "a calculated one from the Alexandria database"}, "values": {"refractive_index_at_long_wavelengths": 2.82, "electronic_permittivity": 7.97, "refractive_index_at_589_nm": 3.33, "refractive_index_at_589_nm_by_polarisation": {"across c": 3.32, "along c": 3.35}, "birefringence_at_long_wavelengths": 0.01, "birefringence_at_589_nm": 0.031, "abbe_number": null, "onset_of_direct_absorption_at_1_per_μm_eV": 1.59, "onset_above_band_gap_eV": 0.16, "onset_of_direct_absorption_at_10_per_μm_eV": 2.53, "direct_absorption_at_589_nm_per_μm": 3.4, "efficiency_of_an_ideal_solar_cell_0.5_μm_thick_by_direct_absorption_percent": 26.9}, "ground_state": {"method": "r²SCAN+rVV10", "program": "dft", "energy_above_hull_meV_per_atom": 127, "magnetic_order": "none"}, "notes_on_the_results": {"notes": ["Every transition is moved up by 0.33 eV, which makes the least direct gap 1.43 eV, as in HSE06. That is also its band gap.", "The transition across r²SCAN+rVV10's least direct gap, at the zone-boundary point k = (0.5, 0, 0.5), is weak: its Kane energy 2|p|²/m is 0.62 eV, as a mean over polarisations (0.66 across c and 0.54 along c). The first transition at that point whose mean Kane energy is 1 eV or more lies 0.96 eV higher.", "Some polarisation reaches 1 per μm at 1.56 eV, and at 1.68 eV all of them do, a spread of 0.12 eV. By axis, it is first reached at 1.56 eV across c and 1.68 eV along c.", "Up to 8 eV, the mean ε₂, smoothed by 0.1 eV, has a peak of 15 at 3.7 eV.", "Light of 589 nm lies above the direct gap, so the index there is the real part of a complex one, which we haven't tested and which can change fast with the wavelength. The mean index rises by 0.4109 from 656 to 486 nm, for an Abbe number of 5.7, which doesn't count, since the crystal absorbs at or near those wavelengths.", "Sunlight (AM1.5G) offers 31.5 mA/cm² above the band gap of 1.43 eV, of which a film 500 nm thick on a mirror, with no reflection at its front, absorbs 25.8. With only the radiative loss of a perfect absorber with that gap, a film's efficiency would be 26.9%."]}, "run_times": {"this_property": ["HSE06 single point with band energies (6 atoms, 64 k-points, bands at 1 k-point): 19 s on 16 vCPUs (Intel Xeon).", "r²SCAN+rVV10 single point with independent-particle optics (6 atoms, 72 k-points, 83 bands, k·p interpolation between the k-points): 58 s on 4 vCPUs (Intel Xeon).", "r²SCAN+rVV10 single point with independent-particle optics (6 atoms, 72 k-points, 1 k-point for the optics, 11 empty bands): 21 s on 4 vCPUs (Intel Xeon).", "Together these used 10 vCPU-minutes."]}}